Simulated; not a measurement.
{"formula": "Cu2CdGeSeS3", "space_group": "Cm", "property": "surface energy and band edges", "of": {"face": "(1 1 -2)", "terminations": ["Cu, with S at 0.36 Å beneath it as cut", "Se, with Ge at 0.55 Å beneath it as cut"]}, "method": {"name": "r²SCAN on a slab, with HSE06 for the band edges that are marked so", "program": "dft", "known_error": "In our tests on ten faces, ionisation energies were on average 0.4 eV off in HSE06 and 0.8 in r²SCAN, and up to 1.1 and 1.7 too low (MgO), and seven faces' affinities 0.3 and 0.4 eV off on average, and up to 0.9 and 1.2; the surface energy is untested."}, "notes": ["The cut breaks 3.6 Cu–S (2.28 to 2.30 Å), 3.6 Cu–Se (2.44 Å), 1.8 Cd–S (2.56 Å) and 1.8 Ge–S (2.26 Å) bonds per nm², for the two new faces together.", "The slab's two sides differ, so its energy and stress are their means, and any pair of numbers is in the order of the terminations.", "The slab is bare and stoichiometric. A learned potential (PET-OMat) chose its cut and starting positions, from which r²SCAN relaxed it, with its middle held. A reconstruction may have been missed.", "The remaining notes are on the crystal's structure and ground state.", "r²SCAN puts Cu's and Ag's filled d levels too high, so such a compound's gap is typically 0.6 to 1.1 eV too narrow, and can close."], "caution": "Some of these results are doubtful; see the notes after them.", "structure": {"cell": {"a": 7.872, "b": 7.862, "c": 6.581, "beta": 126.17}, "sites": [["Cu", "4b", 0, 0.2353, 0], ["Cd", "2a", 0.4909, 0, 0.4775], ["Ge", "2a", 0.9838, 0, 0.4829], ["Se", "2a", 0.3571, 0, 0.762], ["S", "2a", 0.8914, 0, 0.7488], ["S", "4b", 0.3561, 0.2743, 0.2184]], "relaxed_in": "r²SCAN", "starting_structure": "a calculated one from the Open Quantum Materials Database", "slab": {"atoms": 48, "thickness_A": 17.9, "surface_cell": {"a": 5.56, "b": 10.29, "gamma": 105.4}}}, "values": {"mean_surface_energy_J_per_m2": 0.51, "ionisation_energy_eV": [5.19, 5.17], "electron_affinity_eV": [4.57, 4.55], "ionisation_energy_hse06_eV": [5.8, 5.68], "electron_affinity_hse06_eV": [4.39, 4.27], "mean_tensile_surface_stress_averaged_over_directions_N_per_m": 0.2, "outer_atoms_move_out_from_slab_middle_A": [{"Cu": -0.91}, {"Se": 0.03}]}, "ground_state": {"method": "r²SCAN", "program": "dft", "energy_above_hull_meV_per_atom": 14, "magnetic_order": "none"}, "notes_on_the_results": {"notes": ["Another cut of this face, which the learned potential puts about as low or lower, wasn't calculated to the end or failed a check."]}, "run_times": {"this_property": ["The learned potential PET-OMat, first guess at the structure, which DFT may not use (8 atoms): 10 s on 4 vCPUs (Intel Xeon).", "The learned potential PET-OMat, screening and relaxations of candidate slabs, 5 runs (at most 128 atoms): from 38 s (1 face) to 5.0 min (13 faces) on 16 vCPUs, summing to 9.0 min.", "r²SCAN single point, 31 runs: from 17 s (32 atoms, 6 k-points, cell with vacuum) to 6.4 min (96 atoms, 30 k-points, cell with vacuum) on 16 vCPUs (AMD EPYC), summing to 58 min.", "r²SCAN single point, 6 runs: from 25 s (8 atoms, 252 k-points) to 41 s (24 atoms, 9 k-points, cell with vacuum) on 4 vCPUs (AMD EPYC), summing to 3.2 min.", "r²SCAN relaxation in a fixed cell, 7 runs (cell with vacuum): from 43 s (24 atoms, 16 k-points, 5 steps) to 8.0 min (80 atoms, 20 k-points, 7 steps) on 16 vCPUs (AMD EPYC), summing to 16 min.", "HSE06 single point with band energies (8 atoms, 100 k-points, bands at 2 k-points): 36 s on 16 vCPUs (AMD EPYC).", "r²SCAN single point with band energies, 2 runs (8 atoms, bands at 1 k-point): 14 s (100 k-points) and 16 s (128 k-points) on 4 vCPUs (AMD EPYC).", "r²SCAN single point with band energies, 2 runs (cell with vacuum): 89 s (40 atoms, 25 k-points, bands at 20 k-points) and 2.2 min (48 atoms, 18 k-points, bands at 22 k-points) on 16 vCPUs (AMD EPYC).", "HSE06 single point, 3 runs (cell with vacuum): from 7.1 min (24 atoms, 9 k-points) to 94 min (48 atoms, 6 k-points) on 16 vCPUs (AMD EPYC), summing to 1.9 h.", "Together these used 54 vCPU-hours.", "These runs were for 9 cuts of its faces together."]}}